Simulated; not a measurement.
{"formula": "KCd2P3O10", "space_group": "P2_1/m", "property": "relaxed structure and formation energy", "method": {"name": "r²SCAN", "program": "dft", "known_error": "On oxides and halides in our tests, it missed measured formation enthalpies by 0.07 eV per atom and volumes by 1% on average. Its competing phases and elements may have used any of our builds. Put on one zero, their energies agreed within 0.13 meV per atom in nine of ten, but about one magnetic run in fifty ended in another state."}, "notes": ["A learned potential took the relaxation's first steps, and DFT finished it. No distortion of lower symmetry was looked for, except any that an order of spins or orbitals brings, so the crystal may be unstable against one.", "The hull is built from a list of measured and predicted phases of these elements, in the same method. Most of those were relaxed by a learned potential and then loosely by DFT, which in a few left the potential's cell as it was.", "A label such as P1 counts that element's sites, in the structure's order.", "The formation energy is relative to bcc K, hcp Cd, black P (measured enthalpies usually start from red P or else from white P, which lies higher) and O₂ molecules.", "Our list of phases has no other structure of this formula, so none was compared.", "The gap in r²SCAN is typically 20 to 30% too narrow, by our tests."], "values": {"formation_energy_eV_per_atom": -2.24, "energy_above_hull_meV_per_atom": 0, "cohesive_energy_eV_per_atom": 4.84, "band_gap_eV": 4.27, "gap_is_direct": true, "least_direct_gap_eV": 4.27, "density_g_per_cm3": 4.1, "volume_Å3_per_atom": 13.09, "magnetic_order": "none", "dimensions_of_bonding": 3, "is_polar": false, "nearest_neighbours_Å": {"P–O": 1.5, "Cd–O": 2.21, "K–O": 2.73}, "neighbours": {"K": "12 O at 2.73 to 3.43 Å [1 more O at 3.95 Å]", "Cd": "6 O at 2.21 to 2.41 Å", "P1 and P2": "4 O at 1.50 to 1.66 Å", "O1 and O2": "1 P at 1.50 to 1.51 Å, 2 Cd at 2.33 to 2.41 Å and 1 K at 2.90 Å", "O3": "2 P at 1.58 and 1.66 Å (138° apart) and 1 K at 3.05 Å", "O4": "1 P at 1.50 Å, 1 Cd at 2.26 Å (P–O–Cd 132°) and 1 K at 2.91 Å", "O5": "1 P at 1.51 Å, 1 Cd at 2.21 Å (P–O–Cd 135°) and 2 K at 2.73 and 3.43 Å", "O6": "1 P at 1.54 Å, 2 Cd at 2.28 and 2.30 Å and 1 K at 3.40 Å"}, "shortest_distances_of_other_pairs_Å": {"K–P": 3.39, "Cd–Cd": 3.51, "K–Cd": 3.79}, "lowest_mixture_of_other_formulas": [{"formula": "KCd6(P3O10)(P2O7)2", "space_group": "P2_1/m", "share_of_atoms": 0.792, "formation_energy_eV_per_atom": -2.176, "structure_is_from": "the Materials Project"}, {"formula": "KPO3", "space_group": "P2_1/c", "share_of_atoms": 0.208, "formation_energy_eV_per_atom": -2.45, "structure_is_from": "the Materials Project"}], "energy_above_that_mixture_meV_per_atom": -7}, "structure": {"cell": {"a": 5.366, "b": 12.057, "c": 6.762, "beta": 106.84}, "sites": [["K", "2e", 0.2476, 0.25, 0.0184], ["Cd", "4f", 0.3461, 0.5967, 0.31], ["P", "2e", 0.0717, 0.25, 0.4949], ["P", "4f", 0.2065, 0.565, 0.7832], ["O", "2e", 0.3535, 0.25, 0.6209], ["O", "2e", 0.8718, 0.25, 0.6112], ["O", "4f", 0.0348, 0.1458, 0.3471], ["O", "4f", 0.0744, 0.0429, 0.7997], ["O", "4f", 0.3278, 0.6257, 0.9828], ["O", "4f", 0.3964, 0.5572, 0.6519]], "relaxed_in": "r²SCAN", "before_relaxation": {"source": "a calculated one from the Open Quantum Materials Database", "space_group": "P2_1/m", "cell": {"a": 5.331, "b": 11.96, "c": 6.747, "beta": 106.89}, "sites": [["K", "2e", 0.2446, 0.25, 0.0239], ["Cd", "4f", 0.3434, 0.5954, 0.3079], ["P", "2e", 0.0765, 0.25, 0.4968], ["P", "4f", 0.2087, 0.5661, 0.7847], ["O", "2e", 0.36, 0.25, 0.6257], ["O", "2e", 0.8713, 0.25, 0.6106], ["O", "4f", 0.0424, 0.144, 0.3483], ["O", "4f", 0.0842, 0.045, 0.8052], ["O", "4f", 0.3278, 0.6302, 0.9831], ["O", "4f", 0.4023, 0.5609, 0.6535]]}}, "notes_on_the_results": {"notes": ["Through its 6 O, Cd shares edges with 2 Cd, and corners with 6 P. Through its 4 O, P1 shares corners with 4 Cd and 2 P (P–O–P 138°). Through its 4 O, P2 shares corners with 4 Cd and 1 P (P–O–P 138°). That count leaves out K.", "The relaxed crystal is itself among the listed phases, one from OQMD.", "No moments survive from a start with parallel spins.", "The band gap is direct, at Γ."]}, "run_times": {"relaxation_and_ground_state": ["The learned potential PET-MAD, first guess at the structure, which DFT may not use (32 atoms): 17 s on 4 vCPUs (AMD EPYC).", "r²SCAN single point, 2 runs (32 atoms): 14 s (24 k-points, spin-polarised) and 22 s (105 k-points) on 16 vCPUs (Intel Xeon).", "r²SCAN relaxation (32 atoms, 24 k-points, 7 steps): 20 s on 16 vCPUs (Intel Xeon).", "r²SCAN single point with band energies, 2 runs (32 atoms, 24 k-points): 16 s (bands at 15 k-points) and 29 s (bands at 80 k-points) on 16 vCPUs (Intel Xeon).", "Together these used 28 vCPU-minutes."]}}